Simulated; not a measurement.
{"step": "Ge• + HF → Ge–F + H", "site": "a dangling bond on Ge, backed by three Si", "place": "0.5 Å into the Si₀.₇₅Ge₀.₂₅ from interface 2, relaxed Si₀.₇₅Ge₀.₂₅(001) under SiO₂", "stack": "SiO₂ on relaxed Si₀.₇₅Ge₀.₂₅(001)", "series": ["a molecule that passivates one dangling bond and frees an H atom (at H112, a dangling bond on Ge, backed by three Si) in a stack of SiO₂ on relaxed Si₀.₇₅Ge₀.₂₅(001), by the molecule", "the step X• + HF → X–F + H (X is the site's own atom), at the dangling bonds in a stack of SiO₂ on relaxed Si₀.₇₅Ge₀.₂₅(001)", "X• + HF → X–F + H (X is the site's own atom), at the dangling bond that H112 leaves in a stack of SiO₂ on relaxed Si₀.₇₅Ge₀.₂₅(001), and in stacks of the same bonding, by the channel's share of Ge"], "model": "The clean cell has 212 atoms and is 11.0 × 11.0 Å in the plane. It repeats 18 Å of Si₀.₇₅Ge₀.₂₅ and 12 Å of amorphous SiO₂, with no vacuum. In the plane the Si₀.₇₅Ge₀.₂₅ has r²SCAN's lattice constant (a = 5.495 Å). The alloy is ordered, but its atoms that bond to the film's anions are all Si, and those that bear H are Ge. Its band edges are those of a 16-atom cell of another order, which in r²SCAN lay within 0.06 eV (about 10% of the gap) of the mean of six random 64-atom ones. The film is one small, fully bonded network of about 2.3 g/cm³, which stands in for the glass. The channel's atoms with one, two and three bonds to O number 5, 2 and 1 at interface 1, and 4, 3 and 2 at interface 2. The cell has the bonds of a model of SiO₂ on relaxed Si₀.₅Ge₀.₅(001). That is one of 48 networks that were annealed by switching bonds under a model of springs, with four H atoms on chosen sorts of site. The learned potential PET-MAD relaxed the lowest, and r²SCAN chose among eight for a low energy, a clean gap, a small field in the channel and a usual density. The cell was aged until 47 anneals and pushes with PET-MAD proposed nothing that r²SCAN put 0.01 eV lower. r²SCAN then relaxed its atoms and its period. A real interface has many local structures, and this is only one. The alloy's order has two planes of pure Si and two of half Ge in turn, which a trend with depth will follow.", "method": "Plane-wave PAW DFT in our DFT code, with waves that fade out about a cutoff of 510 eV and end at 561, the one k-point (¼, ¼, ¼) and 0.01 eV of Gaussian smearing. A model of springs sketched routes for this step, with its possible partners and the sides from which they meet. A learned potential followed those, and proposed 3 routes. The meta-GGA r²SCAN took a single point at each one's top, and relaxed the ends of each, with all atoms free in a fixed lattice. It ran a climbing-image nudged elastic band of five inner images on 2 of them, and the one with about the lowest top is given, with a preference for the named bonds and for low ends. The screened hybrid HSE06 then relaxed that route's ends and band again. The values in the double range-separated hybrid HISS and the long-range corrected hybrid LC-ωPBE are single points on HSE06's structures. The values in r²SCAN+rVV10 and the GGA RPBE are single points on r²SCAN's structures. The periodic images of each stage's fitted dipole are removed by this study's own model of layered dielectrics. Every functional's start, top and end were solved with a search for lower electronic states. This is one step at one site of one model, and another mechanism can be lower. The energies have no vibrations, tunnelling or temperature.", "known_errors": "Against 10 measured activation energies of H₂'s reaction with dangling bonds and of the H's loss, with zero-point terms, HSE06 was 0.35 eV off on average (16% of their size). That missed our marks, but beat predicting no change between like cases. The others' mean misses were: HISS 0.36 eV (17%), r²SCAN 0.39 eV (18%). At the Si and Ge of a channel, its barriers counted from H₂ in the gas were on average 0.33 eV too low (21%), and its energies to free an H atom 0.48 eV too high (18%). Some of the measured barriers count from H₂ dissolved in the oxide, which could move that first error by 0.1 eV (6%) either way. Those are all in Si, SiGe, SiC or SiO₂, and no other material's, passivant's or step's energy was checked. In 162 cases drawn at random, a wider search from another seed found a top over 0.1 eV lower in r²SCAN for 11, by up to 1.05 eV (65% of its barrier). In 124 cases, VASP's r²SCAN barrier on the same structures differed by 0.01 eV on average (0.9%). A site alone was relaxed once from the clean stack's structure, with no search for lower forms. ", "conventions": "The reaction energy is the end's less the start's. Each is this route's own local minimum, with the reactants or the products side by side, and their lowest form can lie well under it. Atoms keep their numbers in the clean stack, but for added ones and the site's own H, which follow those, and z runs across the layers. Each near atom is given in one periodic image, so a bond may cross the cell's edge. An IAO charge is an atom's charge in our DFT code's intrinsic atomic orbitals.", "bonds_in_HSE06": {"broken": ["F213–H214"], "formed": ["Ge5–F213"]}, "barrier_eV": {"HSE06": 2.12, "HISS": 2.22, "LC-ωPBE": 2.23, "r²SCAN": 1.93, "r²SCAN+rVV10": 1.91, "RPBE": 2.06}, "reverse_barrier_eV": {"HSE06": 0.48, "HISS": 0.66, "LC-ωPBE": 0.77, "r²SCAN": 0.38, "r²SCAN+rVV10": 0.37, "RPBE": 0.26}, "reaction_energy_eV": {"HSE06": 1.64, "HISS": 1.57, "LC-ωPBE": 1.46, "r²SCAN": 1.56, "r²SCAN+rVV10": 1.54, "RPBE": 1.8}, "eV over the neutral dangling bond alone and HF in the gas": {"start": {"HSE06": -0.16, "HISS": -0.17, "LC-ωPBE": -0.12, "r²SCAN": -0.27, "r²SCAN+rVV10": -0.4, "RPBE": -0.03}, "top": {"HSE06": 1.97, "HISS": 2.05, "LC-ωPBE": 2.11, "r²SCAN": 1.66, "r²SCAN+rVV10": 1.51, "RPBE": 2.03}, "end": {"HSE06": 1.48, "HISS": 1.4, "LC-ωPBE": 1.34, "r²SCAN": 1.29, "r²SCAN+rVV10": 1.14, "RPBE": 1.78}}, "eV over the neutral passivated site alone and a free H atom": {"start": {"HSE06": -1.58, "HISS": -1.52, "LC-ωPBE": -1.4, "r²SCAN": -1.61, "r²SCAN+rVV10": -1.66, "RPBE": -1.63}, "top": {"HSE06": 0.54, "HISS": 0.7, "LC-ωPBE": 0.83, "r²SCAN": 0.33, "r²SCAN+rVV10": 0.24, "RPBE": 0.43}, "end": {"HSE06": 0.06, "HISS": 0.04, "LC-ωPBE": 0.06, "r²SCAN": -0.05, "r²SCAN+rVV10": -0.12, "RPBE": 0.17}}, "reaction_energy_between_the_separated_parts_eV": {"HSE06": 1.42, "HISS": 1.35, "LC-ωPBE": 1.28, "r²SCAN": 1.34, "r²SCAN+rVV10": 1.26, "RPBE": 1.61}, "agreement_of_the_functionals": {"spread_of_the_barrier": "0.32 eV, or 15% of HSE06's barrier", "all_give_the_reaction_energy_one_sign": true}, "paths": {"HSE06": {"distance_along_it_angstrom": [0.0, 0.76, 1.82, 2.5, 3.46, 4.05, 5.07], "uncorrected_energy_eV": [0.0, 0.05, 0.33, 2.12, 1.66, 1.66, 1.64], "lengths_angstrom": {"Ge5–F213": [3.47, 3.14, 2.63, 1.88, 1.75, 1.75, 1.75], "F213–H214": [0.93, 0.93, 0.92, 1.36, 2.33, 2.5, 2.51]}}, "r²SCAN": {"distance_along_it_angstrom": [0.0, 0.71, 1.45, 2.59, 3.35, 4.04, 4.99], "uncorrected_energy_eV": [0.0, 0.01, 0.15, 1.93, 1.59, 1.57, 1.56], "lengths_angstrom": {"Ge5–F213": [3.45, 3.27, 2.88, 1.89, 1.76, 1.76, 1.76], "F213–H214": [0.93, 0.93, 0.93, 1.37, 2.24, 2.46, 2.52]}}}, "hydrogen's_vibrations_in_r²SCAN": {"moving_atoms_with_all_others_held": ["H214"], "harmonic_modes_per_cm": {"start": [506, 606, 3666], "top": ["985i", 179, 227], "end": [156, 198, 324]}, "zero_point_energy_to_add_eV": {"barrier": {"H": -0.271, "D": -0.192}, "reverse_barrier": {"H": -0.017, "D": -0.012}, "reaction_energy": {"H": -0.254, "D": -0.18}}}, "rates": {"about": "Estimates as (kT/h) exp(−barrier/kT), with any zero-point term above, and with no entropy or tunnelling. They are for atoms that already lie as at that end, so the supply of a reactant isn't in them. A barrier under 0.15 eV has none, nor has a path with no top between its ends, or an end that is held or that lies over a dip. The isotope ratio is from the harmonic partition functions of the modes above. An error of 0.1 eV is a factor of 18 at 125 °C, and of 6 at 400 °C.", "forward at 125 °C": {"log10_per_second": {"HSE06": -10.5, "HISS": -11.8, "LC-ωPBE": -11.9, "r²SCAN": -8.1, "r²SCAN+rVV10": -7.8, "RPBE": -9.7}, "spread_in_decades": 4.1, "rate_over_that_with_D_for_every_moving_H": 8.0}, "forward at 400 °C": {"log10_per_second": {"HSE06": -0.7, "HISS": -1.4, "LC-ωPBE": -1.5, "r²SCAN": 0.7, "r²SCAN+rVV10": 0.9, "RPBE": -0.2}, "spread_in_decades": 2.4, "rate_over_that_with_D_for_every_moving_H": 3.3}, "reverse at 125 °C": {"log10_per_second": {"HSE06": 7.1, "HISS": 4.8, "LC-ωPBE": 3.4, "r²SCAN": 8.3, "r²SCAN+rVV10": 8.5, "RPBE": 9.8}, "spread_in_decades": 6.4, "rate_over_that_with_D_for_every_moving_H": 1.4}, "reverse at 400 °C": {"log10_per_second": {"HSE06": 9.7, "HISS": 8.3, "LC-ωPBE": 7.5, "r²SCAN": 10.4, "r²SCAN+rVV10": 10.5, "RPBE": 11.3}, "spread_in_decades": 3.8, "rate_over_that_with_D_for_every_moving_H": 1.4}}, "electrons_in_HSE06": {"gap of Si₀.₇₅Ge₀.₂₅, eV": 1.01, "start": {"iao_charges": {"F213": -0.52, "H214": 0.47, "Ge5": -0.09}, "hirshfeld_spins": {"Ge5": 0.58}, "localised orbitals over the valence edge of Si₀.₇₅Ge₀.₂₅": [{"eV": -0.32, "spin": "up", "filling": 1.0, "largest_shares": {"Ge5": 0.27, "Si13": 0.04, "Si18": 0.04}}, {"eV": 1.19, "spin": "down", "filling": 0.0, "largest_shares": {"Ge5": 0.34, "Si13": 0.05}}]}, "top": {"iao_charges": {"F213": -0.46, "H214": 0.09, "Ge5": 0.26}, "hirshfeld_spins": {"H214": 0.52, "Ge5": 0.16, "F213": 0.09}, "localised orbitals over the valence edge of Si₀.₇₅Ge₀.₂₅": [{"eV": 0.1, "spin": "up", "filling": 1.0, "largest_shares": {"H214": 0.53, "Ge5": 0.13, "F213": 0.11}}]}, "end": {"iao_charges": {"F213": -0.52, "H214": 0.0, "Ge5": 0.43}, "hirshfeld_spins": {"H214": 0.85}}}, "ends_in_HSE06": {"start": [{"atom": "F213", "bonds_angstrom": {"H214": 0.93}}, {"atom": "H214", "bonds_angstrom": {"F213": 0.93}}, {"atom": "Ge5", "bonds_angstrom": {"Si14": 2.404, "Si13": 2.408, "Si4": 2.443}, "bond_angles_degrees": [103.0, 110.9, 112.4]}], "end": [{"atom": "F213", "bonds_angstrom": {"Ge5": 1.75}}, {"atom": "H214", "bonds_angstrom": {}}, {"atom": "Ge5", "bonds_angstrom": {"F213": 1.75, "Si14": 2.415, "Si4": 2.434, "Si13": 2.438}, "bond_angles_degrees": [100.1, 103.0, 107.7, 113.3, 114.2, 119.0]}]}, "near_atoms_in_HSE06_angstrom": {"start": {"H214": [0.3, -0.57, -1.08], "F213": [-0.26, -0.31, -0.39], "O161": [-1.24, 2.69, 0.22], "O147": [1.4, -1.07, -2.43], "O175": [2.8, 1.55, 0.01], "Ge5": [-1.23, -0.11, 2.94], "O157": [0.61, 2.42, 2.13], "O207": [1.34, -2.68, 1.76], "O191": [-2.89, -1.9, 0.5], "Si126": [0.01, 3.38, 0.94], "O170": [1.48, -3.15, -0.83], "O192": [-0.41, 0.16, -3.7], "Si142": [1.16, -0.15, -3.75], "Si116": [2.14, -2.48, -2.14], "Si4": [-2.84, -1.76, 2.13], "O202": [-3.33, 2.1, -1.08], "O204": [2.01, 1.18, -3.57], "O187": [-3.27, -1.57, -2.22], "Si118": [-3.43, -2.53, -0.91], "Si14": [0.37, -1.12, 4.41], "Si140": [-1.56, 1.09, -4.31], "O111": [-2.51, -3.21, 2.77], "Si13": [-2.26, 1.57, 4.33], "O110": [-4.31, -1.4, 2.77], "Si23": [-0.89, -2.66, 5.63], "Si18": [-3.7, 0.26, 5.64]}, "top, those over 0.1 Å from the start": {"H214": [0.0, 0.0, 0.0], "F213": [-0.43, 0.11, 1.28]}, "end, those over 0.1 Å from the start": {"H214": [-0.98, -0.09, -0.97], "F213": [-0.44, 0.19, 1.47], "Ge5": [-1.25, -0.21, 2.96]}}, "other_routes_in_r²SCAN": ["Its top lies 0.19 eV under the given one's, and in it Ge5–Si13 also breaks."], "run_times": ["r²SCAN relaxation in our DFT code (212 atoms): 55 s on 16 vCPUs (AMD EPYC).", "r²SCAN single point with a search for lower states in our DFT code, 5 runs (211 to 213 atoms): 92 to 542 s each on 16 vCPUs (AMD EPYC, Intel Xeon).", "sketches of the reaction's routes from a model of springs: 4 s on 2 vCPUs (AMD EPYC).", "searches for saddles and their ends with a learned potential, and not DFT (213 atoms): 15 s on one shared H100.", "r²SCAN single point in our DFT code, 3 runs (213 atoms): 62 to 104 s each on 16 vCPUs (AMD EPYC).", "r²SCAN relaxation of a reaction's end in our DFT code, 8 runs (211 to 213 atoms): 88 to 396 s each on 16 vCPUs (AMD EPYC, Intel Xeon).", "r²SCAN elastic band in our DFT code, 2 runs (213 atoms): 3,217 to 5,697 s each on 16 vCPUs (Intel Xeon).", "r²SCAN single point with a search for lower states in our DFT code (212 atoms): 14 s on one H100.", "HSE06 relaxation in our DFT code (212 atoms): 258 s on 16 vCPUs (AMD EPYC).", "HSE06 single point with a search for lower states in our DFT code (212 atoms): 30 s on one H200.", "HSE06 relaxation of a reaction's end in our DFT code, 3 runs (211 to 213 atoms): 21 to 33 s each on one H100.", "HSE06 elastic band in our DFT code (213 atoms): 178 s on one H100.", "HSE06 single point with a search for lower states in our DFT code, 3 runs (213 atoms): 582 to 835 s each on 32 vCPUs (Intel Xeon).", "HSE06 single point with a search for lower states in our DFT code, 2 runs (211 to 212 atoms): 30 to 36 s each on one H100.", "HSE06 relaxation of a reaction's end in our DFT code (212 atoms): 483 s on 16 vCPUs (Intel Xeon).", "HISS single point with a search for lower states in our DFT code, 3 runs (213 atoms): 565 to 725 s each on 32 vCPUs (AMD EPYC, Intel Xeon).", "HISS single point with a search for lower states in our DFT code (212 atoms): 56 s on one H200.", "HISS single point with a search for lower states in our DFT code, 2 runs (211 to 212 atoms): 45 to 50 s each on one H100.", "RPBE single point with a search for lower states in our DFT code, 5 runs (211 to 213 atoms): 79 to 306 s each on 16 vCPUs (AMD EPYC, Intel Xeon).", "RPBE single point with a search for lower states in our DFT code (212 atoms): 10 s on one H100.", "r²SCAN+rVV10 single point with a search for lower states in our DFT code, 5 runs (211 to 213 atoms): 139 to 616 s each on 16 vCPUs (AMD EPYC, Intel Xeon).", "r²SCAN+rVV10 single point with a search for lower states in our DFT code (212 atoms): 14 s on one H100.", "LC-ωPBE single point with a search for lower states in our DFT code, 3 runs (213 atoms): 1,249 to 5,125 s each on 32 vCPUs (AMD EPYC, Intel Xeon).", "LC-ωPBE single point with a search for lower states in our DFT code, 3 runs (211 to 212 atoms): 63 to 78 s each on one H100.", "r²SCAN displacements of hydrogen in our DFT code, 3 runs (213 atoms): 318 to 816 s each on 16 vCPUs (AMD EPYC, Intel Xeon)."]}